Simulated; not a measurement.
{"material": "amorphous P₀.₆Si₀.₄O₁.₆₇N₀.₄₂ on Si", "family": "amorphous insulators on silicon, germanium and other cubic channels", "design": {"channel": "Si", "host": "P", "guest": "Si", "share": 0.4, "nitrogen": 0.2}, "what": "one periodic stack of amorphous P₀.₆Si₀.₄O₁.₆₇N₀.₄₂ and Si(001), with two interfaces", "formula": "N20O78P24Si104", "method": "A stack is periodic, with two abrupt interfaces on Si(001), and has no native oxide, interlayer, hydrogen or fixed charge. The insulator has just enough extra anions to take the electrons of the faces' cut bonds. The insulator was melted and quenched between the faces by the learned potential PET-MAD, with every mass set to 25 u, under restraints that keep the channel whole, its back bonds free of anions, the anions apart and the film unpolarised. Then r²SCAN relaxed it for up to about eight steps at one k-point, with the channel's inner planes held, and lined up the two sides by the potentials at their atoms. The insulator's edges are medians over 4 cells of the glass alone, which PET-MAD quenched and r²SCAN relaxed. They are from PBE0 with 1/ε∞ of exact exchange, in one snapshot of PET-MAD's zero-point and 300 K vibrations. The channel's edges are HSE06's at r²SCAN's lattice, with the valence edge raised as spin–orbit coupling raises r²SCAN's. The code is our DFT code, but for the channel's lattice and spin–orbit shift and the glass's ε∞, which are VASP's.", "check_against_measurements": {"summary": "This method failed its check, against internal photoemission from one group on 12 channels and photoemission from seven groups on silicon. Between channels, a change in the insulator's conduction edge over the channel's valence edge was 0.68 eV off (root mean square), where 0.5 was allowed and predicting no change gives 0.70. A change of insulator was 0.69 eV off for electrons, against 0.64, and 0.87 for holes, against 0.92. Without silica, both were about twice as far off as predicting no change. Against internal photoemission, the conduction edges of insulators other than silica lay 0.5 eV too low on silicon, on average, and 0.5 eV too high on germanium. Barriers for holes were 0.7 eV too high on average, and Al₂O₃'s and HfO₂'s on silicon 0.9 to 2.3 eV too high. Nine of the alloy channels weren't compared, SiGe among them. The channel's gap, which the barrier for electrons subtracts, is unchecked, as are the density, the permittivity and the bonds.", "properties": {}}, "caveats": ["The potential feels no long-range field, and it sets where the ions near the interface end up, and so the interface's dipole. Melting eight pairs again in r²SCAN moved their mean barriers by up to 0.7 eV, and the standard errors leave that out.", "A stack has a gap if r²SCAN gives it over 0.3 eV at its one k-point. The others are averaged in, and the mean is unsound if they are the majority.", "By our own rule, a cell is partly crystallised if its cations' strongest Bragg peak is over half a perfect crystal's. Glassy ones have 0.15 to 0.4 of it, and some lie between.", "The hybrid's gaps of these glasses can miss those of real films by about 2 eV either way. Silica's is 9.9 eV against a measured 8.9 (Afanas'ev and Stesmans, 2000)."], "this_stack": {"electron_barrier_ev": null, "hole_barrier_ev": null, "r2scan_gap_at_one_k_point_ev": 0.072}, "mean_of_all_stacks": {"electron_barrier_ev": null, "hole_barrier_ev": null, "percent_with_a_gap": 20.0}, "partly_crystallised": false, "strongest_bragg_peak_of_the_cations": 0.186, "mean_atom_of_the_channel_faces": {"bonds_to_insulator_anions": 2.062, "bonds_to_insulator_cations": 0.0, "bonds_along_the_face": 0.0, "share_with_under_four_bonds": 0.0}, "largest_force_left_ev_angstrom": 0.089, "quench_ps": 14.1, "structure_from_learned_potential": {"lattice_angstrom": [[10.88, 0.0, 0.0], [0.0, 10.88, 0.0], [0.0, 0.0, 31.594]], "sites_fractional": [["Si", 0.9727, 0.9802, 0.4349], ["Si", 0.263, 0.2818, 0.4351], ["Si", 0.9558, 0.4996, 0.4403], ["Si", 0.2743, 0.7593, 0.4289], ["Si", 0.4731, 0.9758, 0.4295], ["Si", 0.7606, 0.2955, 0.4351], ["Si", 0.4836, 0.4732, 0.4249], ["Si", 0.7752, 0.7628, 0.4224], ["Si", 0.1126, 0.3876, 0.3921], ["Si", 0.3628, 0.1266, 0.3909], ["Si", 0.1198, 0.8723, 0.3905], ["Si", 0.3803, 0.6245, 0.3848], ["Si", 0.6199, 0.3629, 0.3835], ["Si", 0.8746, 0.1377, 0.3926], ["Si", 0.6253, 0.8795, 0.3868], ["Si", 0.8789, 0.6221, 0.38], ["Si", 0.0016, 0.2527, 0.3467], ["Si", 0.2439, 0.9981, 0.3463], ["Si", 0.0056, 0.752, 0.3429], ["Si", 0.2459, 0.4991, 0.3455], ["Si", 0.4911, 0.2397, 0.3439], ["Si", 0.7518, 0.0102, 0.3462], ["Si", 0.5042, 0.7518, 0.3434], ["Si", 0.7451, 0.4958, 0.3429], ["Si", 0.125, 0.125, 0.3013], ["Si", 0.375, 0.375, 0.3013], ["Si", 0.125, 0.625, 0.3013], ["Si", 0.375, 0.875, 0.3013], ["Si", 0.625, 0.125, 0.3013], ["Si", 0.875, 0.375, 0.3013], ["Si", 0.625, 0.625, 0.3013], ["Si", 0.875, 0.875, 0.3013], ["Si", 0.0, 0.0, 0.2583], ["Si", 0.25, 0.25, 0.2583], ["Si", 0.0, 0.5, 0.2583], ["Si", 0.25, 0.75, 0.2583], ["Si", 0.5, 0.0, 0.2583], ["Si", 0.75, 0.25, 0.2583], ["Si", 0.5, 0.5, 0.2583], ["Si", 0.75, 0.75, 0.2583], ["Si", 0.125, 0.375, 0.2152], ["Si", 0.375, 0.125, 0.2152], ["Si", 0.125, 0.875, 0.2152], ["Si", 0.375, 0.625, 0.2152], ["Si", 0.625, 0.375, 0.2152], ["Si", 0.875, 0.125, 0.2152], ["Si", 0.625, 0.875, 0.2152], ["Si", 0.875, 0.625, 0.2152], ["Si", 0.0, 0.25, 0.1722], ["Si", 0.25, 0.0, 0.1722], ["Si", 0.0, 0.75, 0.1722], ["Si", 0.25, 0.5, 0.1722], ["Si", 0.5, 0.25, 0.1722], ["Si", 0.75, 0.0, 0.1722], ["Si", 0.5, 0.75, 0.1722], ["Si", 0.75, 0.5, 0.1722], ["Si", 0.125, 0.125, 0.1291], ["Si", 0.375, 0.375, 0.1291], ["Si", 0.125, 0.625, 0.1291], ["Si", 0.375, 0.875, 0.1291], ["Si", 0.625, 0.125, 0.1291], ["Si", 0.875, 0.375, 0.1291], ["Si", 0.625, 0.625, 0.1291], ["Si", 0.875, 0.875, 0.1291], ["Si", 0.9959, 0.0011, 0.0842], ["Si", 0.2531, 0.2473, 0.084], ["Si", 0.0027, 0.5012, 0.0858], ["Si", 0.2504, 0.7492, 0.0896], ["Si", 0.4975, 0.0052, 0.0856], ["Si", 0.7462, 0.2493, 0.0826], ["Si", 0.5085, 0.4897, 0.0841], ["Si", 0.7555, 0.7477, 0.0847], ["Si", 0.1314, 0.379, 0.0426], ["Si", 0.3714, 0.1203, 0.0379], ["Si", 0.1278, 0.8703, 0.0469], ["Si", 0.3764, 0.6229, 0.0493], ["Si", 0.6262, 0.3692, 0.0329], ["Si", 0.8697, 0.1225, 0.0381], ["Si", 0.6364, 0.8877, 0.0458], ["Si", 0.8823, 0.6235, 0.0401], ["Si", 0.9932, 0.2641, 0.0012], ["Si", 0.2657, 0.9576, 0.9975], ["Si", 0.03, 0.7356, 0.9992], ["Si", 0.2406, 0.5298, 0.0012], ["Si", 0.5068, 0.2211, 0.9885], ["Si", 0.7199, 0.0213, 0.9905], ["Si", 0.4873, 0.772, 0.0138], ["Si", 0.7905, 0.4752, 0.994], ["O", 0.8895, 0.3647, 0.9838], ["P", 0.7055, 0.5403, 0.4805], ["O", 0.7218, 0.2379, 0.4809], ["P", 0.2382, 0.684, 0.5198], ["O", 0.9708, 0.6289, 0.4662], ["P", 0.8793, 0.5414, 0.766], ["O", 0.3758, 0.379, 0.4404], ["Si", 0.9804, 0.668, 0.5173], ["O", 0.0075, 0.2011, 0.8942], ["O", 0.4708, 0.078, 0.9009], ["O", 0.2779, 0.3725, 0.7043], ["P", 0.0657, 0.8479, 0.74], ["Si", 0.7142, 0.3697, 0.6167], ["N", 0.3445, 0.7834, 0.5256], ["P", 0.3834, 0.1604, 0.5756], ["Si", 0.6027, 0.0124, 0.9192], ["P", 0.0943, 0.5007, 0.8974], ["O", 0.1437, 0.4533, 0.8487], ["N", 0.2072, 0.954, 0.9491], ["Si", 0.5805, 0.5316, 0.6747], ["O", 0.9663, 0.1147, 0.7591], ["N", 0.9487, 0.8808, 0.7686], ["O", 0.9754, 0.5293, 0.5413], ["O", 0.8687, 0.3379, 0.5288], ["Si", 0.9283, 0.1876, 0.8517], ["Si", 0.2525, 0.3039, 0.7481], ["N", 0.9959, 0.8181, 0.957], ["Si", 0.7517, 0.2344, 0.5327], ["P", 0.8265, 0.6003, 0.6407], ["O", 0.2821, 0.4572, 0.6229], ["O", 0.6651, 0.2467, 0.7393], ["O", 0.4277, 0.5454, 0.6833], ["P", 0.5656, 0.0161, 0.5216], ["N", 0.6303, 0.7093, 0.5647], ["N", 0.2366, 0.1258, 0.5592], ["O", 0.744, 0.5676, 0.6796], ["N", 0.2617, 0.546, 0.5367], ["O", 0.9854, 0.1907, 0.686], ["O", 0.9619, 0.5001, 0.8063], ["O", 0.7937, 0.4142, 0.7641], ["P", 0.6805, 0.5059, 0.912], ["O", 0.6702, 0.0089, 0.8683], ["Si", 0.6874, 0.093, 0.7408], ["O", 0.8042, 0.4898, 0.6093], ["O", 0.5667, 0.5019, 0.4674], ["O", 0.3331, 0.5149, 0.959], ["O", 0.3734, 0.8691, 0.4394], ["O", 0.1338, 0.6275, 0.9888], ["P", 0.5345, 0.733, 0.9255], ["P", 0.2168, 0.2599, 0.5335], ["O", 0.5757, 0.6572, 0.6426], ["O", 0.2409, 0.9206, 0.5926], ["O", 0.855, 0.1292, 0.5512], ["O", 0.0868, 0.9657, 0.7096], ["P", 0.3359, 0.5667, 0.9129], ["O", 0.58, 0.3783, 0.7978], ["O", 0.651, 0.9034, 0.5194], ["O", 0.0768, 0.8941, 0.8834], ["P", 0.994, 0.3975, 0.5247], ["O", 0.1784, 0.7985, 0.7582], ["O", 0.5589, 0.7063, 0.9726], ["O", 0.1544, 0.3919, 0.7748], ["O", 0.9739, 0.556, 0.8942], ["O", 0.1981, 0.6051, 0.9035], ["O", 0.5844, 0.4331, 0.9338], ["O", 0.5236, 0.0364, 0.4748], ["Si", 0.2952, 0.4898, 0.6731], ["O", 0.3875, 0.8663, 0.9941], ["O", 0.6839, 0.314, 0.5709], ["O", 0.4351, 0.7889, 0.6036], ["N", 0.1305, 0.389, 0.9257], ["P", 0.9125, 0.0074, 0.787], ["O", 0.8506, 0.7389, 0.5255], ["N", 0.1062, 0.7394, 0.5294], ["O", 0.7362, 0.9571, 0.9437], ["P", 0.6574, 0.3796, 0.7566], ["O", 0.2419, 0.666, 0.467], ["O", 0.7398, 0.4732, 0.8722], ["O", 0.866, 0.8709, 0.4404], ["O", 0.8214, 0.7218, 0.6212], ["O", 0.3712, 0.2783, 0.778], ["P", 0.0661, 0.4059, 0.8124], ["O", 0.4285, 0.1671, 0.619], ["P", 0.038, 0.6086, 0.6959], ["Si", 0.3647, 0.871, 0.5662], ["P", 0.1592, 0.0363, 0.5935], ["P", 0.8936, 0.0266, 0.5805], ["O", 0.3926, 0.4986, 0.8788], ["P", 0.6965, 0.1035, 0.8329], ["Si", 0.4777, 0.2741, 0.8149], ["O", 0.5956, 0.4634, 0.725], ["O", 0.8023, 0.6476, 0.7733], ["Si", 0.7384, 0.8023, 0.5502], ["N", 0.4445, 0.0139, 0.5528], ["N", 0.552, 0.0157, 0.7382], ["O", 0.0321, 0.9984, 0.5705], ["O", 0.9554, 0.047, 0.8319], ["N", 0.0876, 0.1884, 0.9689], ["N", 0.5592, 0.1366, 0.8104], ["N", 0.3534, 0.3072, 0.5536], ["P", 0.5301, 0.6798, 0.597], ["O", 0.8833, 0.0603, 0.6269], ["O", 0.236, 0.1877, 0.902], ["Si", 0.8547, 0.1553, 0.6659], ["O", 0.5407, 0.8675, 0.9149], ["O", 0.7701, 0.5502, 0.9497], ["O", 0.3951, 0.7013, 0.9174], ["O", 0.027, 0.4041, 0.4764], ["O", 0.0076, 0.281, 0.8194], ["O", 0.6322, 0.1283, 0.5375], ["Si", 0.0642, 0.1105, 0.7197], ["Si", 0.3881, 0.2005, 0.9043], ["N", 0.6031, 0.11, 0.9679], ["N", 0.0954, 0.3199, 0.5482], ["O", 0.4153, 0.264, 0.9498], ["O", 0.1881, 0.1755, 0.7358], ["O", 0.8139, 0.9151, 0.575], ["O", 0.5945, 0.4132, 0.6426], ["O", 0.7048, 0.6747, 0.4569], ["O", 0.1412, 0.0934, 0.6345], ["N", 0.8025, 0.4493, 0.4449], ["O", 0.4657, 0.5564, 0.5832], ["O", 0.6196, 0.6518, 0.8999], ["O", 0.4198, 0.2768, 0.8607], ["O", 0.9697, 0.5784, 0.6531], ["O", 0.0199, 0.7511, 0.7021], ["P", 0.1178, 0.2438, 0.9246], ["O", 0.1753, 0.5822, 0.6854], ["Si", 0.3376, 0.477, 0.5746], ["N", 0.9787, 0.5271, 0.7301], ["P", 0.4776, 0.0252, 0.78], ["O", 0.0293, 0.0498, 0.4727], ["O", 0.2319, 0.2382, 0.4848], ["N", 0.7609, 0.0395, 0.7873], ["P", 0.0933, 0.8884, 0.9293], ["N", 0.7786, 0.2117, 0.8482], ["O", 0.7714, 0.0771, 0.6988], ["O", 0.788, 0.2712, 0.6457]]}, "structure_after_r2scan": {"lattice_angstrom": [[10.88, 0.0, 0.0], [0.0, 10.88, 0.0], [0.0, 0.0, 31.594]], "sites_fractional": [["Si", 0.9718, 0.9798, 0.4372], ["Si", 0.2649, 0.2827, 0.436], ["Si", 0.9609, 0.4915, 0.4421], ["Si", 0.2761, 0.7586, 0.4296], ["Si", 0.4726, 0.9741, 0.4301], ["Si", 0.7618, 0.2918, 0.4353], ["Si", 0.4849, 0.4718, 0.4269], ["Si", 0.7754, 0.7627, 0.4248], ["Si", 0.1143, 0.3883, 0.3913], ["Si", 0.3632, 0.1261, 0.3909], ["Si", 0.1197, 0.872, 0.3925], ["Si", 0.3835, 0.6245, 0.3861], ["Si", 0.6187, 0.3612, 0.3846], ["Si", 0.8752, 0.1361, 0.3937], ["Si", 0.6255, 0.8786, 0.3869], ["Si", 0.8722, 0.6265, 0.3787], ["Si", 0.0004, 0.2518, 0.347], ["Si", 0.2427, 0.9967, 0.3468], ["Si", 0.0075, 0.7524, 0.3438], ["Si", 0.2486, 0.5014, 0.3459], ["Si", 0.4913, 0.2401, 0.344], ["Si", 0.7531, 0.0098, 0.3467], ["Si", 0.5044, 0.7511, 0.3437], ["Si", 0.7431, 0.4933, 0.3431], ["Si", 0.125, 0.125, 0.3013], ["Si", 0.375, 0.375, 0.3013], ["Si", 0.125, 0.625, 0.3013], ["Si", 0.375, 0.875, 0.3013], ["Si", 0.625, 0.125, 0.3013], ["Si", 0.875, 0.375, 0.3013], ["Si", 0.625, 0.625, 0.3013], ["Si", 0.875, 0.875, 0.3013], ["Si", 0.0, 0.0, 0.2583], ["Si", 0.25, 0.25, 0.2583], ["Si", 0.0, 0.5, 0.2583], ["Si", 0.25, 0.75, 0.2583], ["Si", 0.5, 0.0, 0.2583], ["Si", 0.75, 0.25, 0.2583], ["Si", 0.5, 0.5, 0.2583], ["Si", 0.75, 0.75, 0.2583], ["Si", 0.125, 0.375, 0.2152], ["Si", 0.375, 0.125, 0.2152], ["Si", 0.125, 0.875, 0.2152], ["Si", 0.375, 0.625, 0.2152], ["Si", 0.625, 0.375, 0.2152], ["Si", 0.875, 0.125, 0.2152], ["Si", 0.625, 0.875, 0.2152], ["Si", 0.875, 0.625, 0.2152], ["Si", 0.0, 0.25, 0.1722], ["Si", 0.25, 0.0, 0.1722], ["Si", 0.0, 0.75, 0.1722], ["Si", 0.25, 0.5, 0.1722], ["Si", 0.5, 0.25, 0.1722], ["Si", 0.75, 0.0, 0.1722], ["Si", 0.5, 0.75, 0.1722], ["Si", 0.75, 0.5, 0.1722], ["Si", 0.125, 0.125, 0.1291], ["Si", 0.375, 0.375, 0.1291], ["Si", 0.125, 0.625, 0.1291], ["Si", 0.375, 0.875, 0.1291], ["Si", 0.625, 0.125, 0.1291], ["Si", 0.875, 0.375, 0.1291], ["Si", 0.625, 0.625, 0.1291], ["Si", 0.875, 0.875, 0.1291], ["Si", 0.9952, 0.0025, 0.0849], ["Si", 0.2521, 0.2478, 0.0847], ["Si", 0.0017, 0.5024, 0.0865], ["Si", 0.2511, 0.7491, 0.09], ["Si", 0.4963, 0.0059, 0.086], ["Si", 0.7462, 0.2484, 0.0826], ["Si", 0.509, 0.4895, 0.0845], ["Si", 0.7535, 0.7494, 0.0855], ["Si", 0.131, 0.38, 0.0443], ["Si", 0.3687, 0.1212, 0.0387], ["Si", 0.1259, 0.8711, 0.0487], ["Si", 0.3774, 0.623, 0.0498], ["Si", 0.6242, 0.368, 0.0331], ["Si", 0.8699, 0.1206, 0.0382], ["Si", 0.6359, 0.8892, 0.0464], ["Si", 0.8784, 0.6242, 0.0418], ["Si", 0.9955, 0.265, 0.003], ["Si", 0.2643, 0.9584, 0.9993], ["Si", 0.0268, 0.734, 0.002], ["Si", 0.2378, 0.5312, 0.0037], ["Si", 0.5057, 0.2198, 0.9891], ["Si", 0.718, 0.0189, 0.9913], ["Si", 0.4859, 0.7746, 0.0152], ["Si", 0.7901, 0.4734, 0.9964], ["O", 0.8908, 0.3649, 0.9866], ["P", 0.7096, 0.5372, 0.4811], ["O", 0.7254, 0.2345, 0.4815], ["P", 0.2421, 0.6739, 0.519], ["O", 0.9721, 0.6234, 0.4664], ["P", 0.8834, 0.5311, 0.7643], ["O", 0.3759, 0.3805, 0.4437], ["Si", 0.9844, 0.6625, 0.5173], ["O", 0.0073, 0.1841, 0.8971], ["O", 0.4707, 0.078, 0.9018], ["O", 0.2818, 0.3673, 0.704], ["P", 0.068, 0.8405, 0.7404], ["Si", 0.7194, 0.3618, 0.6164], ["N", 0.3501, 0.7703, 0.5255], ["P", 0.3825, 0.15, 0.5749], ["Si", 0.6023, 0.0106, 0.9193], ["P", 0.0914, 0.5032, 0.8945], ["O", 0.1478, 0.4632, 0.8462], ["N", 0.1962, 0.9534, 0.9525], ["Si", 0.5834, 0.5245, 0.6734], ["O", 0.974, 0.1107, 0.7593], ["N", 0.9509, 0.8764, 0.7686], ["O", 0.9789, 0.5241, 0.5416], ["O", 0.8698, 0.3347, 0.5299], ["Si", 0.9347, 0.18, 0.8526], ["Si", 0.2574, 0.297, 0.7473], ["N", 0.9901, 0.8185, 0.9602], ["Si", 0.7565, 0.2268, 0.5331], ["P", 0.8292, 0.5945, 0.6401], ["O", 0.2836, 0.4467, 0.6219], ["O", 0.6622, 0.2411, 0.738], ["O", 0.4301, 0.5388, 0.6816], ["P", 0.5686, 0.0081, 0.5211], ["N", 0.6373, 0.6945, 0.5637], ["N", 0.2351, 0.1153, 0.5579], ["O", 0.7473, 0.5618, 0.6791], ["N", 0.2634, 0.5354, 0.5356], ["O", 0.9929, 0.1826, 0.6854], ["O", 0.9598, 0.4838, 0.8052], ["O", 0.7964, 0.4055, 0.7609], ["P", 0.67, 0.5062, 0.9166], ["O", 0.6725, 0.01, 0.8691], ["Si", 0.692, 0.0888, 0.7404], ["O", 0.8077, 0.4833, 0.609], ["O", 0.5714, 0.4969, 0.4692], ["O", 0.3229, 0.5104, 0.9606], ["O", 0.3724, 0.8699, 0.4423], ["O", 0.1307, 0.6285, 0.9913], ["P", 0.5331, 0.7332, 0.9268], ["P", 0.216, 0.2512, 0.5334], ["O", 0.5793, 0.6495, 0.6414], ["O", 0.245, 0.9101, 0.5913], ["O", 0.8644, 0.127, 0.5531], ["O", 0.0925, 0.9576, 0.7103], ["P", 0.3315, 0.5639, 0.9148], ["O", 0.5848, 0.3749, 0.797], ["O", 0.6455, 0.89, 0.5185], ["O", 0.0703, 0.8924, 0.8855], ["P", 0.9959, 0.3915, 0.5257], ["O", 0.1781, 0.7897, 0.7599], ["O", 0.5601, 0.7129, 0.974], ["O", 0.158, 0.3827, 0.7743], ["O", 0.9722, 0.5611, 0.8909], ["O", 0.195, 0.6056, 0.9048], ["O", 0.569, 0.4512, 0.9421], ["O", 0.528, 0.0352, 0.4746], ["Si", 0.2979, 0.4824, 0.6716], ["O", 0.3851, 0.868, 0.9955], ["O", 0.6859, 0.3033, 0.5714], ["O", 0.444, 0.784, 0.6024], ["N", 0.1196, 0.3876, 0.922], ["P", 0.9168, 0.0039, 0.7866], ["O", 0.8571, 0.7367, 0.526], ["N", 0.1117, 0.7311, 0.53], ["O", 0.7337, 0.9532, 0.9447], ["P", 0.6587, 0.3743, 0.7549], ["O", 0.2431, 0.6601, 0.4666], ["O", 0.7215, 0.4555, 0.8779], ["O", 0.865, 0.8693, 0.4432], ["O", 0.8252, 0.7169, 0.6212], ["O", 0.3751, 0.2729, 0.778], ["P", 0.0719, 0.4004, 0.8121], ["O", 0.4252, 0.1525, 0.6186], ["P", 0.0421, 0.6018, 0.695], ["Si", 0.3692, 0.8621, 0.565], ["P", 0.1602, 0.0236, 0.592], ["P", 0.8949, 0.0179, 0.5806], ["O", 0.3888, 0.4945, 0.8812], ["P", 0.7005, 0.1019, 0.8329], ["Si", 0.4827, 0.271, 0.8146], ["O", 0.596, 0.4601, 0.7244], ["O", 0.808, 0.6379, 0.7724], ["Si", 0.7398, 0.7941, 0.5496], ["N", 0.4464, 0.0066, 0.5517], ["N", 0.5567, 0.0107, 0.7384], ["O", 0.0315, 0.981, 0.5707], ["O", 0.9607, 0.0411, 0.8317], ["N", 0.094, 0.1955, 0.9705], ["N", 0.5632, 0.134, 0.8108], ["N", 0.3531, 0.2964, 0.5536], ["P", 0.5342, 0.6708, 0.5956], ["O", 0.8857, 0.0478, 0.6276], ["O", 0.2373, 0.1885, 0.9025], ["Si", 0.8617, 0.148, 0.6653], ["O", 0.5364, 0.8667, 0.9146], ["O", 0.7696, 0.5469, 0.9518], ["O", 0.3939, 0.6971, 0.9205], ["O", 0.0292, 0.3967, 0.4775], ["O", 0.0255, 0.2736, 0.8243], ["O", 0.6431, 0.1138, 0.5379], ["Si", 0.0708, 0.103, 0.7194], ["Si", 0.3895, 0.2018, 0.9042], ["N", 0.6017, 0.1077, 0.9694], ["N", 0.097, 0.3139, 0.5493], ["O", 0.4161, 0.2633, 0.9502], ["O", 0.1952, 0.1676, 0.7353], ["O", 0.8066, 0.9134, 0.574], ["O", 0.5999, 0.4033, 0.6427], ["O", 0.7053, 0.6723, 0.4584], ["O", 0.1419, 0.0793, 0.6332], ["N", 0.807, 0.4458, 0.445], ["O", 0.4664, 0.5481, 0.5833], ["O", 0.6205, 0.6523, 0.9018], ["O", 0.425, 0.2766, 0.8606], ["O", 0.9722, 0.5722, 0.6527], ["O", 0.0228, 0.7436, 0.7026], ["P", 0.117, 0.2429, 0.9243], ["O", 0.179, 0.576, 0.6841], ["Si", 0.3396, 0.4678, 0.5736], ["N", 0.9872, 0.5187, 0.7299], ["P", 0.4789, 0.0228, 0.7792], ["O", 0.0224, 0.044, 0.4773], ["O", 0.2293, 0.2326, 0.4844], ["N", 0.7656, 0.0376, 0.7872], ["P", 0.0856, 0.8869, 0.9313], ["N", 0.7861, 0.2079, 0.8478], ["O", 0.7794, 0.0734, 0.6995], ["O", 0.7967, 0.2651, 0.6452]]}, "definitions": "The barrier for holes is the channel's valence edge less the insulator's, and that for electrons is the insulator's conduction edge less the channel's. By our own rule, the glass's valence edge passes over one filled level for every 20 anions, which in oxides usually puts it 0.2 to 0.7 eV under the highest, and with nitrogen can put it further. Its conduction edge passes over up to as many empty levels that are spread over fewer than ten atoms.", "notes_on_the_results": {"why_null": "Most of this design's stacks have no gap, so charge can cross their interfaces and pin the line-up. The mean barriers are left null, as are those of each stack with no gap."}, "run_times": ["r²SCAN and HSE06 on the channel's crystal in our DFT code (8 atoms): 26 s on 16 vCPUs (Intel Xeon).", "melt, quench and vibrations of the glass with PET-MAD, 6 runs (114 atoms): 2,068 to 2,422 s each on 4 vCPUs (AMD EPYC).", "r²SCAN relaxation of the glass in our DFT code, 4 runs (114 atoms): 486 to 1,021 s each on 16 vCPUs (AMD EPYC, Intel Xeon).", "levels of the glass in our DFT code, once with HSE06 and twice with dielectric-dependent PBE0, 4 runs (114 atoms): 433 to 533 s each on 16 vCPUs (Intel Xeon).", "r²SCAN relaxation of the glass in our DFT code, with no result, 2 runs: 834 to 1,367 s each on 16 vCPUs (AMD EPYC, Intel Xeon).", "melt and quench of the insulator on the channel with PET-MAD, 10 runs (226 atoms): 649 to 1,453 s each on 16 vCPUs (AMD EPYC, Intel Xeon).", "r²SCAN relaxation of the stack in our DFT code, 10 runs (226 atoms): 111 to 513 s each on 16 vCPUs (AMD EPYC, Intel Xeon)."]}